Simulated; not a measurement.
{"formula": "NiPd2O2(SeO4)", "space_group": "C2/c", "property": "band gap", "method": {"name": "HSE06, without phonons or spin–orbit coupling", "program": "dft", "known_error": "In our tests on 44 magnetic insulators of 3d metals, HSE06 missed the measured gap, mostly an edge of absorption, by 0.7 eV on average, and was usually too wide."}, "notes": ["Whether the gap is direct is judged in the zone of the magnetic cell, which is twice as large as the crystal's primitive cell and folds its bands.", "HSE06 can hold up moments and open a false gap in a compound that is really a metal, as many with one d electron or a mixed valence are.", "The remaining notes are on the crystal's structure and ground state.", "r²SCAN+U can choose the wrong magnetic order, or give one to a crystal that really has none."], "structure": {"cell": {"a": 12.519, "b": 7.043, "c": 5.358, "beta": 105.96}, "sites": [["Ni", "4e", 0, 0.1075, 0.25], ["Pd", "8f", 0.2474, 0.3236, 0.2208], ["Se", "4e", 0, 0.6885, 0.25], ["O", "8f", 0.0827, 0.1321, 0.6528], ["O", "8f", 0.0858, 0.2862, 0.1046], ["O", "8f", 0.22, 0.419, 0.5767]], "relaxed_in": "r²SCAN+U (U = 2.4 eV on Ni)", "starting_structure": "a calculated one from the Alexandria database"}, "values": {"band_gap_eV": 1.0, "gap_type": "direct", "least_direct_gap_eV": 1.0, "sizes_of_the_largest_moments_within_atomic_spheres_μB": {"Ni": 1.67}}, "ground_state": {"method": "r²SCAN+U", "program": "dft", "energy_above_hull_meV_per_atom": 116, "band_gap_eV": 0.43, "magnetic_order": "antiferromagnetic"}, "run_times": {"this_property": ["HSE06 single point with band energies, 2 runs (40 atoms, 18 k-points, bands at 10 k-points, spin-polarised): 91 s to 1.7 min each on 32 vCPUs (AMD EPYC).", "PBEsol+U single point, 2 runs (40 atoms, 8 k-points, spin-polarised): 14 to 16 s each on 4 vCPUs (AMD EPYC).", "PBEsol+U search for the lowest filling of the orbitals (40 atoms, 8 k-points, spin-polarised, light settings): 47 s on 4 vCPUs (AMD EPYC).", "Together these used 1.8 vCPU-hours."]}}